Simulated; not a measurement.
{"formula": "Y3Mg3PdGa2", "space_group": "P-62m", "property": "surface energy and work function", "of": {"face": "(1 0 -1 0)", "terminations": ["Ga, with Y at 0.52 Å beneath it as cut", "Mg, with YMgPd at 1.52 Å beneath it as cut"]}, "method": {"name": "r²SCAN on a slab", "program": "dft", "known_error": "In our r²SCAN tests, work functions were 0.2 eV too low on average and up to 0.7 (37 faces of 16 crystals), and five elements' mean surface energies within 21% of measurement; compounds' are untested."}, "notes": ["The surface stress is rough: in our test on one face of a metal, it went from 0.8 to 1.9 N/m with the mesh and the thickness.", "The cut breaks 19.0 Y–Mg (3.32 to 3.41 Å), 9.5 Mg–Ga (2.85 Å), 6.3 Y–Ga (3.08 Å) and 3.2 Y–Pd (3.04 Å) bonds per nm², for the two new faces together.", "The slab's two sides differ, so its energy and stress are their means, and any pair of numbers is in the order of the terminations.", "The slab is bare and stoichiometric. A learned potential (PET-OMat) chose its cut and starting positions, from which r²SCAN relaxed it, with its middle held. A reconstruction may have been missed, and no other thickness was tried."], "values": {"mean_surface_energy_J_per_m2": 1.28, "work_function_eV": [3.73, 3.52], "mean_tensile_surface_stress_averaged_over_directions_N_per_m": 0.8, "outer_atoms_move_out_from_slab_middle_A": [{"Ga": -0.17}, {"Mg": -0.06}]}, "structure": {"cell": {"a": 7.324, "c": 4.312}, "sites": [["Y", "3f", 0.4152, 0, 0], ["Mg", "3g", 0.7601, 0, 0.5], ["Pd", "1a", 0, 0, 0], ["Ga", "2d", "1/3", "2/3", 0.5]], "relaxed_in": "r²SCAN", "starting_structure": "a calculated one from the Open Quantum Materials Database", "slab": {"atoms": 18, "thickness_A": 12.7, "surface_cell": {"a": 4.31, "b": 7.32, "gamma": 90.0}}}, "ground_state": {"method": "r²SCAN", "program": "dft", "energy_above_hull_meV_per_atom": 0, "magnetic_order": "none"}, "notes_on_the_results": {"notes": ["Another cut of this face gives 1.29 J/m², as the mean of its two sides.", "Another cut of this face gives 1.4 J/m²."]}, "run_times": {"this_property": ["The learned potential PET-OMat, first guess at the structure, which DFT may not use (9 atoms): 7 s on 4 vCPUs (AMD EPYC).", "The learned potential PET-OMat, screening and relaxations of candidate slabs, 3 runs (at most 112 atoms): from 20 s (1 face) to 3.4 min (11 faces) on 16 vCPUs (AMD EPYC), summing to 4.3 min.", "r²SCAN relaxation in a fixed cell, 6 runs (cell with vacuum): from 16 s (27 atoms, 25 k-points, 4 steps) to 1.8 min (54 atoms, 18 k-points, 5 steps) on 16 vCPUs (AMD EPYC), summing to 4.5 min.", "r²SCAN single point, 8 runs: from 37 s (27 atoms, 65 k-points, cell with vacuum) to 99 s (54 atoms, 39 k-points, cell with vacuum) on 16 vCPUs, summing to 8.2 min.", "r²SCAN single point, 3 runs (9 atoms): from 53 s (1,024 k-points) to 2.3 min (1,144 k-points) on 4 vCPUs (Intel Xeon), summing to 5.3 min.", "Together these used 4.9 vCPU-hours.", "These runs were for 6 cuts of its faces together."]}}